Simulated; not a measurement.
{"formula": "LiHfNiGa", "space_group": "F-43m", "property": "band gap", "method": {"name": "HSE06, without phonons or spin–orbit coupling, but for the values that name the coupling", "program": "dft", "known_error": "In our tests on eight compounds of Cr, Fe, Co or Ni without moments, HSE06's gap was always wider than the measured one, by 0.5 to 2.3 eV, about as much as it lay above plain r²SCAN's."}, "notes": ["HSE06's band edges were sought on its k-mesh, at points where the ground state's bands lie at or near their edges, and where its own levels pointed to a narrower gap. So a place that symmetry doesn't fix is usually taken from those bands, and is only rough.", "The change that spin–orbit coupling makes to the gap is from HSE06 made self-consistent with it.", "Coordinates of k are in the reciprocal axes of the conventional cell."], "structure": {"cell": {"a": 6.034}, "sites": [["Li", "4a", 0, 0, 0], ["Hf", "4c", 0.25, 0.25, 0.25], ["Ni", "4b", 0.5, 0.5, 0.5], ["Ga", "4d", 0.75, 0.75, 0.75]], "relaxed_in": "r²SCAN", "starting_structure": "a calculated one from the Alexandria database"}, "values": {"band_gap_eV": 1.09, "gap_type": "indirect", "valence_top_at": "near k = (0.32, 0.32, 0)", "conduction_bottom_at": "near k = (0.83, 0, 0)", "least_direct_gap_eV": 1.68, "least_direct_gap_at": "near k = (0.32, 0.32, 0)", "band_gap_with_spin_orbit_eV": 1.03, "least_direct_gap_with_spin_orbit_eV": 1.62}, "ground_state": {"method": "r²SCAN", "program": "dft", "energy_above_hull_meV_per_atom": 0, "band_gap_eV": 0.96, "band_gap_with_spin_orbit_eV": 0.91, "magnetic_order": "none"}, "run_times": {"this_property": ["HSE06 single point with band energies, 2 runs (4 atoms): 6 s (4×4×4 k-mesh, bands at 2 k-points) and 21 s (7×7×7 k-mesh, bands at 5 k-points) on 16 vCPUs (Intel Xeon).", "HSE06+SOC single point with band energies (4 atoms, 4×4×4 k-mesh, bands at 2 k-points): 42 s on 16 vCPUs (Intel Xeon).", "Together these used 18 vCPU-minutes."]}}